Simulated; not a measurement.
{"formula": "Sc2WH6", "space_group": "Fm-3m", "property": "spin–orbit splittings at the band edges", "method": {"name": "r²SCAN with spin–orbit coupling", "program": "dft", "known_error": "In our tests on 11 semiconductors with no atom heavier than tellurium, r²SCAN's split-off energies were typically 5% under the measured ones (in Carrier and Wei, arXiv:cond-mat/0403409), while its gaps are usually too narrow, and its spin splittings have had only one test against measurement (Sakano et al., arXiv:1205.3005)."}, "notes": ["The bands, and so the gap, were made self-consistent with spin–orbit coupling, with no atom moved.", "The crystal has an inversion, which with time reversal keeps every level twofold, so no band's spins are split."], "values": {"r²SCAN_gap_without_the_coupling_eV": 1.04, "r²SCAN_gap_with_the_coupling_eV": 1.02, "valence_top_at": "X", "conduction_bottom_at": "X", "valence_spin_splitting_meV": 0, "valence_spin_splitting_coefficient_α_eV_Å": 0, "conduction_spin_splitting_meV": 0, "conduction_spin_splitting_coefficient_α_eV_Å": 0}, "structure": {"cell": {"a": 6.796}, "sites": [["Sc", "8c", 0.25, 0.25, 0.25], ["W", "4a", 0, 0, 0], ["H", "24e", 0.2648, 0, 0]], "relaxed_in": "r²SCAN", "starting_structure": "a calculated one from the Alexandria database"}, "ground_state": {"method": "r²SCAN", "program": "dft", "energy_above_hull_meV_per_atom": 78, "magnetic_order": "none"}, "notes_on_the_results": {"notes": ["Without the coupling, neither edge is a threefold level that lies clear of the other bands, so no split-off energy is given.", "The remaining notes are on the crystal's structure and ground state.", "At its size, the gap in r²SCAN is typically 20 to 40% too narrow, by our tests, and can be under half the real one."]}, "run_times": {"this_property": ["r²SCAN+SOC single point with band energies (9 atoms, 5×5×5 k-mesh, with a search for the band edges over many further k-points): 4 s on 16 vCPUs (Intel Xeon)."]}}